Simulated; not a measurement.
{"formula": "BiScIn2S6", "space_group": "P2_1/m", "property": "relaxed structure and formation energy", "method": {"name": "r²SCAN+rVV10", "program": "dft", "known_error": "On layered crystals in our tests, it missed measured formation enthalpies by 0.08 eV per atom and volumes by 1.9% on average. Its competing phases and elements may have used any of our builds. Put on one zero, their energies agreed within 0.13 meV per atom in nine of ten, but about one magnetic run in fifty ended in another state."}, "notes": ["The values with spin–orbit coupling rest on a further run, with no atom moved. All the others leave it out. In our tests on four compounds of Pb, formation energies lay 0.12 eV per atom below measured enthalpies on average without the coupling, and 0.03 below with it.", "The hull is built from a list of measured and predicted phases of these elements, in the same method. Most of those were relaxed by a learned potential and then loosely by DFT, which in a few left the potential's cell as it was.", "In our tests the cohesive energies of 22 transition metals missed by 0.4 eV per atom on average, and a compound carries its elements' errors in proportion.", "Without spin–orbit coupling, which lowers free atoms of Tl, Pb, Bi and Po, the cohesive energy is too high.", "A label such as In1 counts that element's sites, in the structure's order.", "Our list of phases has no other structure of this formula, so none was compared.", "Without spin–orbit coupling, the gap in r²SCAN+rVV10 of a compound of Pb, Bi or Po can be far wider than the real one, as it is in PbTe and Bi₂Te₃.", "With spin–orbit coupling a gap in r²SCAN+rVV10 is usually too narrow, so it needn't be nearer the real one than the gap without."], "caution": "Some of these results are doubtful; see the notes after them.", "values": {"formation_energy_eV_per_atom": -0.982, "energy_above_hull_meV_per_atom": 76, "cohesive_energy_eV_per_atom": 4.03, "band_gap_eV": 2.01, "gap_is_direct": false, "least_direct_gap_eV": 2.23, "density_g_per_cm3": 4.54, "volume_Å3_per_atom": 24.72, "magnetic_order": "none", "formation_energy_with_spin_orbit_eV_per_atom": -0.951, "band_gap_with_spin_orbit_eV": 1.75, "least_direct_gap_with_spin_orbit_eV": 1.88, "dimensions_of_bonding": 2, "is_polar": false, "nearest_neighbours_Å": {"Sc–S": 2.47, "In–S": 2.56, "Bi–S": 2.66}, "neighbours": {"Bi": "7 S (3 at 2.66 to 2.69 and 4 at 3.13 to 3.23 Å) [1 more S at 3.73 Å]", "Sc": "6 S (4 at 2.47 to 2.57 and 2 at 2.93 Å) [ScS₆ octahedron, uneven bonds, angles 79 to 104°]", "In1 and In2": "6 S at 2.56 to 2.74 Å [InS₆ octahedron, angles 83 to 104°]", "S1": "3 Sc (1 at 2.57 and 2 at 2.93 Å) and 2 In at 2.67 Å", "S2": "1 Sc at 2.54 Å and 3 In (1 at 2.58 and 2 at 2.60 Å)", "S3": "3 In (2 at 2.58 and 1 at 2.74 Å) and 2 Bi at 3.23 Å", "S4": "2 Sc at 2.47 Å and 1 In at 2.65 Å", "S5": "1 In at 2.56 Å and 2 Bi at 2.69 Å", "S6": "2 In at 2.63 Å and 3 Bi (1 at 2.66 and 2 at 3.13 Å)"}, "shortest_distances_of_other_pairs_Å": {"Sc–In": 3.45, "Bi–Bi": 3.82, "Sc–Sc": 3.82, "In–In": 3.82, "Bi–In": 3.85}, "lowest_mixture_of_other_formulas": [{"formula": "BiInS3", "space_group": "Pnma", "share_of_atoms": 0.5, "formation_energy_eV_per_atom": -0.623, "structure_is_by_analogy": true}, {"formula": "In2S3", "space_group": "I4_1/amd", "share_of_atoms": 0.25, "formation_energy_eV_per_atom": -0.772, "structure_is_from": "the Materials Project"}, {"formula": "Sc2S3", "space_group": "Fddd", "share_of_atoms": 0.25, "formation_energy_eV_per_atom": -2.215, "structure_is_from": "the Materials Project"}], "energy_above_that_mixture_meV_per_atom": 76}, "structure": {"cell": {"a": 11.284, "b": 3.818, "c": 12.759, "beta": 115.91}, "sites": [["Bi", "2e", 0.2114, 0.25, 0.1094], ["Sc", "2e", 0.1802, 0.25, 0.6107], ["In", "2e", 0.5974, 0.25, 0.1416], ["In", "2e", 0.9804, 0.25, 0.752], ["S", "2e", 0.0183, 0.25, 0.3935], ["S", "2e", 0.2332, 0.25, 0.8258], ["S", "2e", 0.5734, 0.25, 0.9182], ["S", "2e", 0.6722, 0.25, 0.3698], ["S", "2e", 0.7435, 0.25, 0.7293], ["S", "2e", 0.9682, 0.25, 0.0921]], "relaxed_in": "r²SCAN+rVV10", "before_relaxation": {"source": "a calculated one from the Open Quantum Materials Database", "space_group": "P2_1/m", "cell": {"a": 11.332, "b": 3.921, "c": 12.625, "beta": 116.2}, "sites": [["Bi", "2e", 0.1981, 0.25, 0.1064], ["Sc", "2e", 0.2632, 0.25, 0.5976], ["In", "2e", 0.5889, 0.25, 0.1394], ["In", "2e", 0.9754, 0.25, 0.7323], ["S", "2e", 0.059, 0.25, 0.4113], ["S", "2e", 0.2314, 0.25, 0.7801], ["S", "2e", 0.5848, 0.25, 0.9299], ["S", "2e", 0.5964, 0.25, 0.3622], ["S", "2e", 0.7461, 0.25, 0.732], ["S", "2e", 0.9583, 0.25, 0.0977]]}}, "notes_on_the_results": {"notes": ["DFT reaches this structure both by itself and after a learned potential has taken the relaxation's first steps. No distortion of lower symmetry was looked for, except any that an order of spins or orbitals brings, so the crystal may be unstable against one.", "The crystal's relaxation moved far from the starting structure.", "Through its 7 S, Bi shares faces with 2 Bi, edges with 2 Bi and 4 In, and corners with 6 In. Through its 6 S, Sc shares a face with 1 In, edges with 4 Sc and 2 In, and corners with 4 In. Through its 6 S, In1 shares edges with 1 Bi, 2 Sc and 4 In, and corners with 4 Bi and 2 In (In–S–In 132°). Through its 6 S, In2 shares a face with 1 Sc, edges with 3 Bi and 2 In, and corners with 2 Bi, 4 Sc and 2 In (In–S–In 132°).", "The strongest bonds, judged by their lengths, form layers, and the shortest contact between those is Bi–S at 3.13 Å. The longer bonds between the layers would make it count as three-dimensional if all were about 0.1 Å shorter, so calling it layered says little about how firmly the layers hold.", "The formation energy is relative to rhombohedral Bi, hcp Sc (ferromagnetic in r²SCAN+rVV10, unlike the real metal; the moments lower that metal by about 40 meV per Sc atom), fcc In and orthorhombic S₈.", "No moments survive from a start with parallel spins.", "The band gap is indirect, from a point near k = (0.48, 0.14, −0.09) to a point near k = (0.48, 0.4, −0.34). The least direct gap lies at a point near k = (0.27, 0, 0.27). Here k is in the reciprocal axes of the conventional cell."]}, "run_times": {"relaxation_and_ground_state": ["The learned potential PET-MAD, first guess at the structure, which DFT may not use (20 atoms): 18 s on 4 vCPUs (Intel Xeon).", "r²SCAN+rVV10 single point, 2 runs (20 atoms, 18 k-points, spin-polarised): 9 s each on 16 vCPUs (AMD EPYC).", "r²SCAN+rVV10 single point (20 atoms, 15 k-points): 12 s on 4 vCPUs (AMD EPYC).", "r²SCAN+rVV10 relaxation, 3 runs (20 atoms): from 10 s (18 k-points, 9 steps) to 18 s (15 k-points, 11 steps) on 16 vCPUs (AMD EPYC), summing to 40 s.", "r²SCAN+rVV10 single point with band energies, 4 runs (20 atoms, 18 k-points): from 7 s (bands at 15 k-points) to 20 s (bands at 100 k-points) on 16 vCPUs (AMD EPYC), summing to 60 s.", "r²SCAN+rVV10+SOC single point with band energies, 2 runs (20 atoms, 15 k-points): 18 s (bands at 14 k-points) and 21 s (with a search for the band edges over many further k-points) on 16 vCPUs (AMD EPYC).", "Together these used 44 vCPU-minutes."]}}